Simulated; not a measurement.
{"formula": "Sc2PdIn8", "space_group": "P4/mmm", "property": "orbital make-up of the electronic states", "method": {"name": "r²SCAN, with Löwdin's projections of the states", "program": "our DFT code", "known_error": "In our tests on 61 crystals, our DFT code and VASP agreed within 0.05 eV on a centre and 1 point on a share nine times in ten, but another choice of orbitals often changes a share by 10 to 60% of itself, and typically moves a centre by 0.1 eV, or by 0.3 for an early metal's d and 0.7 for a metal's p."}, "notes": ["Our DFT code projects the states on free atoms' orbitals, made orthogonal by Löwdin's method, and our own script averages over energy, so counts and shares are approximate.", "A shell's centre is the mean energy of the middle 80% of its filled states, over all its element's atoms, and its marks are the means around their 10% and 90% points. Its count includes its share of the bonds, so a formally empty shell has one too.", "Energies are from the Fermi level, and states are counted down to −12 eV, or −17 for Sc 3d, In 5s and In 5p. A shell may have gaps between its marks, so its centre is a mean and needn't be a level. Weight in a distant band can pull a mark far out, and the centre too.", "Densities of states are of both spins, and are converged to about 5%, except beside narrow peaks and in dips. Those at the Fermi level are averaged over about 0.1 eV, so beside a steep edge they take in its tail.", "The rest of the states lies in shells that aren't named, such as most elements' outer s, or in no orbital, as between the atoms. Most metals' empty p shells aren't projected on, so their neighbours' counts and shares take in part of that weight.", "The d shell of Sc is wide enough to take in part of the neighbours' states, so its weight in the filled states and at the Fermi level can be too high.", "These states are calculated without spin–orbit coupling, which would split In 5p."], "structure": {"cell": {"a": 4.566, "c": 11.81}, "sites": [["Sc", "2g", 0, 0, 0.314], ["Pd", "1a", 0, 0, 0], ["In", "2e", 0, 0.5, 0.5], ["In", "2h", 0.5, 0.5, 0.3105], ["In", "4i", 0, 0.5, 0.1307]], "relaxed_in": "r²SCAN", "starting_structure": "a calculated one from the Alexandria database"}, "values": {"filled_shells": {"Sc 3d": {"electrons_per_atom": 2.0, "centre_eV": -1.85, "lower_mark_eV": -5.3, "upper_mark_eV": -0.3}, "Pd 4d": {"electrons_per_atom": 9.3, "centre_eV": -3.91, "lower_mark_eV": -5.2, "upper_mark_eV": -2.5}, "In 5s": {"electrons_per_atom": 1.1, "centre_eV": -5.88, "lower_mark_eV": -9.0, "upper_mark_eV": -1.8}, "In 5p": {"electrons_per_atom": 2.1, "centre_eV": -3.59, "lower_mark_eV": -7.8, "upper_mark_eV": -0.9}}, "states_at_the_fermi_level_per_eV_per_atom": 0.38, "mean_states_per_eV_per_atom_in_ranges_from_the_fermi_level": {"−1.5 to 0 eV": 0.39, "−0.3 to 0 eV": 0.37, "0 to 0.3 eV": 0.39, "0 to 1.5 eV": 0.58}, "shares_at_the_fermi_level_percent": {"In 5p": 42, "Sc 3d": 29, "In 5s": 20, "Pd 4d": 4, "the rest": 5}, "states_at_the_fermi_level_per_eV_per_atom_of_its_element": {"Sc 3d": 0.62, "Pd 4d": 0.17, "In 5s": 0.11, "In 5p": 0.22}}, "ground_state": {"method": "r²SCAN", "program": "our DFT code", "energy_above_hull_meV_per_atom": 8, "magnetic_order": "none"}, "notes_on_the_results": {"notes": ["Within 1.5 eV of the Fermi level the density of states, per eV and atom and averaged over about 0.1 eV, is highest (1.09) at the upper end of that range. Within 1.5 eV of the Fermi level it is lowest (0.32) at −0.35 eV."]}, "run_times": {"this_property": ["Our DFT code, r²SCAN single point with density of states (11 atoms, 192 k-points, 1,350-point k-mesh for the density of states): 20 s on 16 vCPUs (AMD EPYC)."]}}